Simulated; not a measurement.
{"formula": "Ag2FeSnS4", "space_group": "I-42m", "property": "surface energy and band edges", "of": {"face": "(1 1 2)", "terminations": ["half a plane of S, with Ag2FeSn at 2.32 Å beneath it as cut", "half a plane of S, with S at 0.12 Å and 2 S at 0.20 Å beneath it as cut"]}, "method": {"name": "r²SCAN on a slab", "program": "dft"}, "notes": ["The cut leaves half of one plane on each side, and a face that ends in a whole plane can have very different values.", "The cut breaks 5.4 Ag–S (2.54 Å), 2.7 Sn–S (2.44 Å) and 0.9 Fe–S (2.32 Å) bonds per nm², for the two new faces together.", "The slab's two sides differ, so its energy and stress are their means, and any pair of numbers is in the order of the terminations.", "The slab is bare and stoichiometric. A learned potential (PET-OMat) chose its cut and starting positions, from which r²SCAN relaxed it, with its middle held.", "The values leave out spin–orbit coupling.", "The remaining notes are on the crystal's structure and ground state.", "r²SCAN can choose the wrong magnetic order, or give one to a crystal that really has none."], "caution": "The crystal's structure or ground state is in some doubt; see the notes after the results.", "structure": {"cell": {"a": 5.542, "c": 11.906}, "sites": [["Ag", "4d", 0, 0.5, 0.25], ["Fe", "2a", 0, 0, 0], ["Sn", "2b", 0, 0, 0.5], ["S", "8i", 0.2407, 0.2407, 0.1139]], "relaxed_in": "r²SCAN", "starting_structure": "a calculated one from the Materials Project", "slab": {"atoms": 96, "thickness_A": 19.6, "surface_cell": {"a": 10.59, "b": 10.59, "gamma": 84.6}}}, "values": {"mean_surface_energy_J_per_m2": null, "ionisation_energy_eV": null, "electron_affinity_eV": null}, "ground_state": {"method": "r²SCAN", "program": "dft", "energy_above_hull_meV_per_atom": 26, "magnetic_order": "antiferromagnetic"}, "notes_on_the_results": {"notes": ["The slab, or the cell that it's set against, may not have kept the crystal's state of spins and orbitals, since the slab has under a quarter of that cell's gap. More than 3.5 Å below the face, neighbouring atoms move 0.5 Å against each other as the slab relaxes, so it may no longer be a piece of this crystal. So its figures are unreliable, and none is given as a value.", "The remaining notes are on the crystal's structure and ground state.", "Without a U, the gap in r²SCAN of a compound with moments on an open d shell can be several times too narrow."], "on_the_method": {"known_error": "None applies, since it gives no value."}}, "run_times": {"this_property": ["The learned potential PET-OMat, first guess at the structure, which DFT may not use (16 atoms): 7 s on 4 vCPUs (Intel Xeon).", "The learned potential PET-OMat, screening and relaxations of candidate slabs, 3 runs (at most 96 atoms): from 1.8 min (1 face) to 7.2 min (13 faces) on 16 vCPUs, summing to 11 min.", "r²SCAN relaxation in a fixed cell, 10 runs (spin-polarised, cell with vacuum): from 41 s (32 atoms, 8 k-points, 5 steps) to 9.6 min (64 atoms, 16 k-points, 6 steps) on 16 vCPUs (AMD EPYC), summing to 38 min.", "r²SCAN relaxation in a fixed cell (96 atoms, 16 k-points, spin-polarised, cell with vacuum, 10 steps): 12 min on 32 vCPUs (AMD EPYC).", "r²SCAN single point, 23 runs (spin-polarised): from 16 s (16 atoms, 108 k-points) to 41 min (80 atoms, 40 k-points, cell with vacuum) on 16 vCPUs, summing to 1.9 h.", "r²SCAN single point, 2 runs (96 atoms, 36 k-points, spin-polarised, cell with vacuum): 14 to 28 min each on 32 vCPUs (Intel Xeon).", "r²SCAN single point with band energies, 5 runs (spin-polarised): from 15 s (16 atoms, 64 k-points, bands at 1 k-point) to 8.6 min (80 atoms, 12 k-points, bands at 17 k-points, cell with vacuum) on 16 vCPUs (AMD EPYC), summing to 20 min.", "r²SCAN single point with band energies (16 atoms, 25 k-points, bands at 1 k-point, spin-polarised): 23 s on 4 vCPUs (AMD EPYC).", "HSE06 single point with band energies (16 atoms, 25 k-points, bands at 5 k-points, spin-polarised): 76 s on 16 vCPUs (AMD EPYC).", "HSE06 single point, 3 runs (6 k-points, spin-polarised, cell with vacuum): from 3.8 min (32 atoms) to 12 min (48 atoms) on 16 vCPUs (AMD EPYC), summing to 20 min.", "Together these used 84 vCPU-hours.", "These runs were for 6 cuts of its faces together."]}}